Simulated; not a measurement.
{"formula": "ZnMn(SeO4)2", "space_group": "I-4m2", "property": "infrared spectrum", "method": {"name": "r²SCAN+U (U = 1.7 eV on Mn), from the harmonic vibrations at Γ and the Born charges, with those charges from Berry phases, and with the electronic permittivity in HSE06", "program": "dft", "known_error": "In our tests of r²SCAN on 200 measured infrared and Raman lines of 41 crystals, half of the frequencies were within 1.6% and nine in ten within 7%, soft ones worst, but no intensity was compared with a measurement; none of those tests was on a magnet."}, "notes": ["In our tests HSE06's electronic permittivity was 5% below the measured one in MnO, and 7 to 25% below PBEsol+U's in four oxides.", "By symmetry, the optical modes are 4A1 + 2B1, seen in Raman spectra alone; 7B2 + 9E, seen in both Raman and infrared spectra; and 2A2, seen in neither.", "Only a few kinds of bond are examined in naming a mode's motion, so it may also stretch others.", "The magnetic order has less symmetry than the atoms, and the modes are averaged over its domains, so any splitting that it causes is left out.", "The lines are at their harmonic, transverse frequencies. Stability away from Γ wasn't calculated. Intensities are areas, averaged over directions and for a mole of the formula as it's written. A relative one has the largest as 100, and is null where symmetry forbids the line. Brackets give the direction of the field that is absorbed. Only the main shares of the kinetic energy are given.", "The remaining notes are on the crystal's structure and ground state.", "In our tests on oxides of divalent Mn or Ni, the gap in r²SCAN with a U was mostly too narrow, by up to 1.8 eV.", "r²SCAN+U can choose the wrong magnetic order, or give one to a crystal that really has none."], "caution": "Some of these results are doubtful; see the notes after them.", "structure": {"cell": {"a": 6.844, "c": 6.066}, "sites": [["Zn", "2a", 0, 0, 0], ["Mn", "2c", 0, 0.5, 0.25], ["Se", "2b", 0, 0, 0.5], ["Se", "2d", 0, 0.5, 0.75], ["O", "8i", 0.1837, 0, 0.6757], ["O", "8i", 0.314, 0, 0.077]], "relaxed_in": "r²SCAN+U (U = 1.7 eV on Mn)", "starting_structure": "a calculated one from the Alexandria database"}, "values": {"infrared_active_lines": 16, "strongest_line_cm-1": 816, "its_intensity_km_per_mol": 2469, "total_intensity_km_per_mol": 5834, "highest_polar_longitudinal_frequency_cm-1": 942, "lines": [{"frequency_cm-1": 26, "symmetry": "E (⊥ c)", "relative_intensity": 2, "raman_active": true, "kinetic_energy": "O 63%, Zn 29%", "motion": "turns SeO₄ groups"}, {"frequency_cm-1": 55, "symmetry": "A2", "relative_intensity": null, "raman_active": false, "kinetic_energy": "O 100%", "motion": "turns SeO₄ groups"}, {"frequency_cm-1": 99, "symmetry": "B2 (∥ c)", "relative_intensity": 9, "raman_active": true, "kinetic_energy": "Zn 77%", "motion": "stretches Zn–O"}, {"frequency_cm-1": 116, "symmetry": "E (⊥ c)", "relative_intensity": 6, "raman_active": true, "kinetic_energy": "O 42%, Zn 41%, Se 17%"}, {"frequency_cm-1": 131, "symmetry": "E (⊥ c)", "relative_intensity": 13, "raman_active": true, "kinetic_energy": "Se 40%, Mn 27%, O 23%", "motion": "shifts SeO₄ groups"}, {"frequency_cm-1": 170, "symmetry": "B2 (∥ c)", "relative_intensity": 19, "raman_active": true, "kinetic_energy": "Mn 43%, O 28%, Se 24%"}, {"frequency_cm-1": 193, "symmetry": "A2", "relative_intensity": null, "raman_active": false, "kinetic_energy": "O 100%", "motion": "turns SeO₄ groups"}, {"frequency_cm-1": 200, "symmetry": "E (⊥ c)", "relative_intensity": 5, "raman_active": true, "kinetic_energy": "Mn 52%, O 23%, Se 21%", "motion": "stretches Mn–O"}, {"frequency_cm-1": 228, "symmetry": "B2 (∥ c)", "relative_intensity": 6, "raman_active": true, "kinetic_energy": "Se 36%, Mn 32%, O 31%", "motion": "shifts SeO₄ groups"}, {"frequency_cm-1": 228, "symmetry": "B1", "relative_intensity": null, "raman_active": true, "kinetic_energy": "O 100%", "motion": "bends SeO₄ groups"}, {"frequency_cm-1": 254, "symmetry": "E (⊥ c)", "relative_intensity": 0, "raman_active": true, "kinetic_energy": "O 98%", "motion": "turns SeO₄ groups"}, {"frequency_cm-1": 322, "symmetry": "E (⊥ c)", "relative_intensity": 16, "raman_active": true, "kinetic_energy": "O 75%, Se 25%", "motion": "bends SeO₄ groups"}, {"frequency_cm-1": 330, "symmetry": "B1", "relative_intensity": null, "raman_active": true, "kinetic_energy": "O 100%", "motion": "bends SeO₄ groups"}, {"frequency_cm-1": 371, "symmetry": "A1", "relative_intensity": null, "raman_active": true, "kinetic_energy": "O 100%", "motion": "bends SeO₄ groups"}, {"frequency_cm-1": 412, "symmetry": "E (⊥ c)", "relative_intensity": 0, "raman_active": true, "kinetic_energy": "O 85%", "motion": "bends SeO₄ groups"}, {"frequency_cm-1": 435, "symmetry": "A1", "relative_intensity": null, "raman_active": true, "kinetic_energy": "O 100%", "motion": "bends SeO₄ groups"}, {"frequency_cm-1": 440, "symmetry": "B2 (∥ c)", "relative_intensity": 14, "raman_active": true, "kinetic_energy": "O 63%, Se 33%", "motion": "bends SeO₄ groups"}, {"frequency_cm-1": 491, "symmetry": "B2 (∥ c)", "relative_intensity": 0, "raman_active": true, "kinetic_energy": "O 77%, Se 22%", "motion": "bends SeO₄ groups"}, {"frequency_cm-1": 816, "symmetry": "E (⊥ c)", "relative_intensity": 100, "raman_active": true, "kinetic_energy": "O 79%, Se 21%", "motion": "stretches Se–O antisymmetrically"}, {"frequency_cm-1": 840, "symmetry": "A1", "relative_intensity": null, "raman_active": true, "kinetic_energy": "O 100%", "motion": "stretches Se–O symmetrically"}, {"frequency_cm-1": 855, "symmetry": "A1", "relative_intensity": null, "raman_active": true, "kinetic_energy": "O 100%", "motion": "stretches Se–O symmetrically"}, {"frequency_cm-1": 859, "symmetry": "E (⊥ c)", "relative_intensity": 1, "raman_active": true, "kinetic_energy": "O 80%, Se 19%", "motion": "stretches Se–O antisymmetrically"}, {"frequency_cm-1": 863, "symmetry": "B2 (∥ c)", "relative_intensity": 21, "raman_active": true, "kinetic_energy": "O 80%, Se 20%", "motion": "stretches Se–O antisymmetrically"}, {"frequency_cm-1": 882, "symmetry": "B2 (∥ c)", "relative_intensity": 22, "raman_active": true, "kinetic_energy": "O 80%, Se 20%", "motion": "stretches Se–O antisymmetrically"}]}, "ground_state": {"method": "r²SCAN+U", "program": "dft", "energy_above_hull_meV_per_atom": 118, "magnetic_order": "antiferromagnetic"}, "notes_on_the_results": {"notes": ["The Born charges, as means over directions and each element's atoms, are 2.87 for Zn, 2.74 for Mn, 3.47 for Se and −1.57 for O. A line's dipole needn't follow from the mean Born charges, since their principal values run from −2.44 to −0.92 for O.", "The polar mode at 26 cm⁻¹ is so soft that a small error in the forces would move it far.", "The lowest vibration at Γ, at 26 cm⁻¹, is too near zero to tell whether the crystal would distort.", "In this method a strain lowers the structure's energy, so it is mechanically unstable, and these values are for it undistorted."]}, "run_times": {"this_property": ["r²SCAN+U finite-difference Γ-point phonons with their ground state (24 atoms, 48 k-points, spin-polarised): 7.5 min on 16 vCPUs (Intel Xeon).", "r²SCAN+U single point with Berry-phase polarisation, 21 runs (24 atoms, 75 k-points, spin-polarised): 15 to 98 s each on 16 vCPUs (Intel Xeon), summing to 16 min.", "HSE06 single point (24 atoms, 18 k-points, spin-polarised): 64 s on 16 vCPUs (Intel Xeon).", "HSE06 DFPT permittivity and Born charges with their ground state (24 atoms, 18 k-points, further k-points of its own for the field's response, spin-polarised): 6.6 min on 32 vCPUs (Intel Xeon).", "Together these used 10 vCPU-hours."]}}